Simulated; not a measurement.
{"formula": "Pt2Ag3Au4", "space_group": "C2/m", "property": "relaxed structure and formation energy", "method": {"name": "r²SCAN", "program": "dft", "known_error": "On alloys and other crystals with few anions or none in our tests, it missed measured formation enthalpies by 0.05 eV per atom and volumes by 1.5% on average. Its competing phases and elements may have used any of our builds. Put on one zero, their energies agreed within 0.13 meV per atom in nine of ten, but about one magnetic run in fifty ended in another state."}, "notes": ["A learned potential took the relaxation's first steps, and DFT finished it. No distortion of lower symmetry was looked for, except any that an order of spins or orbitals brings, so the crystal may be unstable against one.", "The values with spin–orbit coupling rest on a further run, with no atom moved. All the others leave it out.", "The hull is built from a list of measured and predicted phases of these elements, in the same method. Most of those were relaxed by a learned potential and then loosely by DFT, which in a few left the potential's cell as it was.", "In our tests the cohesive energies of 22 transition metals missed by 0.4 eV per atom on average, and a compound carries its elements' errors in proportion.", "The states at the Fermi level are averaged over about 0.1 eV.", "A label such as Ag1 counts that element's sites, in the structure's order.", "The formation energy is relative to fcc Pt, fcc Ag and fcc Au.", "Our list of phases has no other structure of this formula, so none was compared."], "values": {"formation_energy_eV_per_atom": -0.036, "energy_above_hull_meV_per_atom": 30, "cohesive_energy_eV_per_atom": 3.78, "band_gap_eV": 0.0, "states_at_fermi_level_per_eV_per_atom": 0.27, "unenhanced_sommerfeld_coefficient_mJ_per_K2_per_mol_of_atoms": 0.64, "density_g_per_cm3": 16.45, "volume_Å3_per_atom": 16.85, "magnetic_order": "none", "formation_energy_with_spin_orbit_eV_per_atom": -0.03, "band_gap_with_spin_orbit_eV": 0.0, "states_at_fermi_level_with_spin_orbit_per_eV_per_atom": 0.29, "dimensions_of_bonding": 3, "is_polar": false, "nearest_neighbours_Å": {"Pt–Au": 2.8, "Pt–Ag": 2.82, "Ag–Ag": 2.83}, "neighbours": {"Pt": "5 Au at 2.80 to 2.86 Å, 5 Ag (1 at 2.82, 2 at 2.87 and 2 at 2.92 Å) and 2 Pt at 2.88 Å [cuboctahedron]", "Ag1": "2 Ag at 2.83 Å, 6 Au (4 at 2.85 and 2 at 2.87 Å) and 4 Pt at 2.92 Å [cuboctahedron]", "Ag2": "3 Pt (1 at 2.82 and 2 at 2.87 Å), 2 Ag at 2.83 and 2.89 Å and 7 Au at 2.88 to 2.91 Å [cuboctahedron]", "Au1": "3 Pt (1 at 2.80 and 2 at 2.84 Å), 4 Ag (1 at 2.87, 2 at 2.88 and 1 at 2.89 Å) and 5 Au (1 at 2.90, 2 at 2.91 and 2 at 2.94 Å) [cuboctahedron]", "Au2": "2 Pt at 2.83 and 2.86 Å, 6 Ag (2 at 2.85, 2 at 2.90 and 2 at 2.91 Å) and 4 Au (1 at 2.87, 1 at 2.90 and 2 at 2.94 Å) [cuboctahedron]"}, "lowest_mixture_of_other_formulas": [{"formula": "AgAu3", "space_group": "Pm-3m", "share_of_atoms": 0.593, "formation_energy_eV_per_atom": -0.06, "structure_is_from": "the Materials Project"}, {"formula": "PtAg", "space_group": "R-3m", "share_of_atoms": 0.37, "formation_energy_eV_per_atom": -0.082, "structure_is_from": "the Materials Project"}, {"formula": "Pt", "share_of_atoms": 0.037}], "energy_above_that_mixture_meV_per_atom": 30}, "structure": {"cell": {"a": 12.268, "b": 4.139, "c": 6.297, "beta": 108.5}, "sites": [["Pt", "4i", 0.3311, 0, 0.9969], ["Ag", "2a", 0, 0, 0], ["Ag", "4i", 0.1118, 0, 0.6692], ["Au", "4i", 0.2241, 0, 0.3289], ["Au", "4i", 0.4467, 0, 0.6728]], "relaxed_in": "r²SCAN", "before_relaxation": {"source": "a calculated one from the Alexandria database", "space_group": "C2/m", "cell": {"a": 12.36, "b": 4.159, "c": 6.382, "beta": 108.08}, "sites": [["Pt", "4i", 0.3304, 0, 0.9971], ["Ag", "2a", 0, 0, 0], ["Ag", "4i", 0.1118, 0, 0.6692], ["Au", "4i", 0.2236, 0, 0.3291], ["Au", "4i", 0.4466, 0, 0.6733]]}}, "notes_on_the_results": {"notes": ["No lower state came from starting with parallel or opposed spins."]}, "run_times": {"relaxation_and_ground_state": ["The learned potential PET-MAD, first guess at the structure, which DFT may not use (9 atoms): 13 s on 4 vCPUs (Intel Xeon).", "r²SCAN single point, 6 runs (9 atoms): from 12 s (225 k-points, light settings) to 15 s (288 k-points, light settings) on 4 vCPUs (AMD EPYC), summing to 81 s.", "r²SCAN single point, 9 runs: from 8 s (9 atoms, 225 k-points, spin-polarised, light settings) to 35 s (18 atoms, 144 k-points, spin-polarised, light settings) on 16 vCPUs (AMD EPYC), summing to 2.4 min.", "r²SCAN relaxation, 2 runs (9 atoms, 5 steps): 13 s (270 k-points) and 19 s (640 k-points) on 16 vCPUs (AMD EPYC).", "r²SCAN single point with band energies (9 atoms, 336 k-points, bands at 463 k-points): 17 s on 16 vCPUs (AMD EPYC).", "r²SCAN single point with density of states (9 atoms, 135 k-points, 1,080-point k-mesh for the density of states): 15 s on 16 vCPUs (AMD EPYC).", "r²SCAN+SOC single point with density of states (9 atoms, 135 k-points, 1,080-point k-mesh for the density of states): 60 s on 16 vCPUs (AMD EPYC).", "Together these used 78 vCPU-minutes."]}}